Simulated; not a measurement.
{"formula": "Ce4AsTe3", "space_group": "I4/mmm", "property": "relaxed structure and formation energy", "method": {"name": "r²SCAN+rVV10", "program": "dft"}, "notes": ["A learned potential took the relaxation's first steps, and DFT finished it. No distortion of lower symmetry was looked for, except any that an order of spins or orbitals brings, so the crystal may be unstable against one.", "The hull is built from a list of measured and predicted phases of these elements, in the same method. Most of those were relaxed by a learned potential and then loosely by DFT, which in a few left the potential's cell as it was.", "The states at the Fermi level are averaged over about 0.1 eV.", "A label such as Ce1 counts that element's sites, in the structure's order.", "The formation energy is relative to fcc Ce, grey As and trigonal Te.", "Our list of phases has no other structure of this formula, so none was compared.", "r²SCAN leaves the 4f electron of trivalent Ce at the Fermi level, which can make an insulator a metal. A partly filled 4f shell has several states in r²SCAN, and a calculation can end in one that is up to 0.1 eV per atom above the lowest.", "r²SCAN+rVV10 can give a metal moments that are too large, or that the real one lacks, and can choose the wrong order.", "The moment on Ce is the spin alone, without the orbital moment, which opposes the spin and is usually larger."], "caution": "Some of these results are doubtful; see the notes after them.", "values": {"formation_energy_eV_per_atom": -1.693, "energy_above_hull_meV_per_atom": 28, "cohesive_energy_eV_per_atom": 5.19, "band_gap_eV": 0.0, "states_at_fermi_level_per_eV_per_atom": 0.8, "unenhanced_sommerfeld_coefficient_mJ_per_K2_per_mol_of_atoms": 1.88, "density_g_per_cm3": 6.66, "volume_Å3_per_atom": 31.73, "magnetic_order": "ferrimagnetic", "kind_of_order_is_decided_in_this_method": true, "net_moment_μB_per_formula_unit": 0.1, "formation_energy_with_spin_orbit_eV_per_atom": -1.685, "band_gap_with_spin_orbit_eV": 0.0, "states_at_fermi_level_with_spin_orbit_per_eV_per_atom": 0.95, "dimensions_of_bonding": 3, "is_polar": false, "nearest_neighbours_Å": {"Ce–As": 2.99, "Ce–Te": 3.17}, "neighbours": {"Ce1": "4 Te at 3.17 Å and 2 As at 3.17 Å [CeTe₄As₂ octahedron]", "Ce2": "1 As at 2.99 Å and 5 Te (4 at 3.17 and 1 at 3.34 Å) [CeAsTe₅ octahedron, angles 87 to 93°]", "As": "6 Ce (2 at 2.99 and 4 at 3.17 Å)", "Te1": "6 Ce (4 at 3.17 and 2 at 3.34 Å)", "Te2": "6 Ce at 3.17 Å"}, "lowest_mixture_of_other_formulas": [{"formula": "CeTe", "space_group": "Fm-3m", "share_of_atoms": 0.5, "formation_energy_eV_per_atom": -1.684, "structure_is_from": "the Materials Project"}, {"formula": "Ce2AsTe", "space_group": "R-3m", "share_of_atoms": 0.5, "formation_energy_eV_per_atom": -1.757, "structure_is_from": "Alexandria"}], "energy_above_that_mixture_meV_per_atom": 28}, "structure": {"cell": {"a": 6.332, "c": 12.662}, "sites": [["Ce", "4c", 0, 0.5, 0], ["Ce", "4e", 0, 0, 0.2361], ["As", "2a", 0, 0, 0], ["Te", "2b", 0, 0, 0.5], ["Te", "4d", 0, 0.5, 0.25]], "relaxed_in": "r²SCAN+rVV10", "before_relaxation": {"source": "a calculated one from the Open Quantum Materials Database", "space_group": "I4/mmm", "cell": {"a": 6.387, "c": 12.825}, "sites": [["Ce", "4c", 0, 0.5, 0], ["Ce", "4e", 0, 0, 0.2315], ["As", "2a", 0, 0, 0], ["Te", "2b", 0, 0, 0.5], ["Te", "4d", 0, 0.5, 0.25]]}}, "notes_on_the_results": {"notes": ["The values with spin–orbit coupling rest on a further run, with no atom moved and the spins started along c. All the others leave it out. ", "Through its 2 As and 4 Te, Ce1 shares edges with 12 Ce, and corners with 6 Ce (Ce–Te/As–Ce 180°). Through its 1 As and 5 Te, Ce2 shares edges with 12 Ce, and corners with 6 Ce (Ce–As/Te–Ce 174 to 180°).", "The relaxed crystal is itself among the listed phases, one from OQMD.", "Spin–orbit coupling's change in the states at the Fermi level is so large that it may come from a sharp peak in the density of states, and is then unreliable."], "on_the_method": {"known_error": "On compounds with a large volume per atom in our tests, it missed measured formation enthalpies by 0.06 eV per atom and volumes by 1.7% on average. Its competing phases and elements may have used any of our builds. Put on one zero, their energies agreed within 0.13 meV per atom in nine of ten, but about one magnetic run in fifty ended in another state."}}, "run_times": {"relaxation_and_ground_state": ["The learned potential PET-MAD, first guess at the structure, which DFT may not use (8 atoms): 14 s on 4 vCPUs (Intel Xeon).", "r²SCAN+rVV10 single point, 4 runs (8 atoms, spin-polarised): from 58 s (36 k-points) to 2.9 min (200 k-points, light settings) on 4 vCPUs (Intel Xeon), summing to 8.5 min.", "r²SCAN+rVV10 single point, 17 runs (spin-polarised): from 64 s (16 atoms, 100 k-points, light settings) to 19 min (16 atoms, 192 k-points) on 16 vCPUs, summing to 85 min.", "r²SCAN+rVV10 relaxation (8 atoms, 144 k-points, spin-polarised, 6 steps): 6.8 min on 4 vCPUs (Intel Xeon).", "r²SCAN+rVV10 relaxation, 6 runs (spin-polarised, 4 steps): from 1.7 min to 18 min (both of those: 8 atoms, 147 k-points) on 16 vCPUs (Intel Xeon), summing to 48 min.", "r²SCAN+rVV10 relaxation (16 atoms, 192 k-points, spin-polarised, 6 steps): 31 min on 32 vCPUs (Intel Xeon).", "r²SCAN+rVV10 single point (8 atoms, 200 k-points, light settings): 16 s on 4 vCPUs (Intel Xeon).", "r²SCAN+rVV10 relaxation, with its SCF unconverged (8 atoms, 147 k-points, spin-polarised, 3 steps): 5.7 min on 16 vCPUs (Intel Xeon).", "r²SCAN+rVV10 single point with band energies, 5 runs (8 atoms, 392 k-points, bands at 102 k-points, spin-polarised): 67 s to 4.1 min each on 16 vCPUs (Intel Xeon), summing to 12 min.", "r²SCAN+rVV10 single point with density of states (8 atoms, 75 k-points, 600-point k-mesh for the density of states, spin-polarised): 74 s on 16 vCPUs (Intel Xeon).", "r²SCAN+rVV10+SOC single point with density of states (8 atoms, 75 k-points, 600-point k-mesh for the density of states): 3.8 min on 16 vCPUs (Intel Xeon).", "Together these used 59 vCPU-hours."]}}